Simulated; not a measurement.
{"material": "P-6m2 NbN(10-10) on Pm-3m NdZn(110)", "family": "joints between two conductors", "design": {"substrate": "NdZn", "film": "NbN P-6m2", "fit": 1}, "method": "One abrupt interface between two stoichiometric slabs in vacuum, at 0 K, with the film strained to the substrate. Indices are on the axes of each space group's standard setting. Each crystal was relaxed beforehand in r²SCAN+rVV10 in VASP. The learned potential PET-MAD ranked its faces and endings, and with D3 chose the arrangement, and but for magnetic metals and some other magnets set the film's thinning and inner displacements and each slab's far face, which DFT holds as they are. r²SCAN+rVV10 in our DFT code (PAW, 480 eV, dipole correction) relaxed up to 6 Å on each side of the interface, and the same atoms of each slab alone, for up to three pairs of endings. The values are those of the pair with the highest work of separation less the cost of its two cuts, which is the potential's less what the bare slabs gain in DFT.", "check_against_measurements": {"summary": "The works were compared with published values for 30 pairs. The 6 pairs of solid elements, whose values rest on estimated surface energies, were 0.27 J/m² off (root mean square), but the 24 of a metal on a carbide, nitride or boride, mostly measured as liquid drops and then raised by 28% (the median by which the solid metals' calculated surface energies exceed their liquids' measured surface tensions), were 1.3 J/m² too high on average, and their differences hardly beat predicting none (1.15 against 1.26 J/m²). The work functions of 41 faces, nearly all of elements, were 0.31 eV off, and 0.11 eV too low on average. Works between other compounds, and the distance, are unchecked. About a fifth of the library was added after this comparison: most of its magnets, ordered alloys and semimetals, every crystal of over 24 atoms, and those with Pr, Nd or a noble gas.", "properties": {"work of separation": {"bar": "missed, with an error in a change of 1.18 J/m², against a bar of 0.45 and 1.44 for predicting no change", "least_change_taken_as_resolved": "1.45 J/m²"}, "contact potential": {"bar": "missed, with an error in a change of 0.41 eV, against a bar of 0.30 and 0.82 for predicting no change", "least_change_taken_as_resolved": "0.45 eV"}}}, "warnings": ["The 4f electrons of Nd are held in the core, as for a trivalent atom, by pslibrary's PAW files with an added f projector that was set by agreement with VASP.", "Nothing tests how far the two crystals would react in time, or whether this interface could be grown. Other faces, endings or oxygen contents can give very different values."], "substrate": {"formula": "NdZn", "space_group": "Pm-3m", "lattice_lengths_A": [3.652, 3.652, 3.652], "face": "(110)", "cells_in_the_ending": 1, "outer_planes_before_relaxing": "NdZn, NdZn at 2.6 Å", "on_the_relaxed_bare_face": "each element's outermost atom lies at a depth of 0.0 Å for Nd and 0.2 Å for Zn", "bare_work_function_eV": 3.34}, "film": {"formula": "NbN", "space_group": "P-6m2", "lattice_lengths_A": [2.948, 2.948, 2.873], "face": "(10-10)", "cells_in_the_ending": 1, "outer_planes_before_relaxing": "N, Nb at 0.9 Å, N at 2.6 Å", "on_the_relaxed_bare_face": "each element's outermost atom lies at a depth of 0.0 Å for N and 0.6 Å for Nb", "note": "The lattice lengths are the unstrained crystal's, and the bare levels the strained film's.", "bare_work_function_eV": 5.61}, "fit": "9 cells of NbN(10-10) on 4 of NdZn(110), with [1-21-9] along [1-12], in 75.4 Å² and 130 atoms; the film is strained by +1.1% and −2.1% in the plane and +0.2% along its normal", "values": {"work_of_separation_J_per_m2": 2.52, "shortest_distance_across_A": 2.02, "contact_potential_eV": 2.27}, "standard_errors": {}, "definitions": {"work_of_separation_J_per_m2": "The energy to part the interface into two relaxed slabs, with the film still strained.", "shortest_distance_across_A": "The shortest distance between an atom of the substrate and one of the film.", "contact_potential_eV": "The film's work function less the substrate's, on the bare faces that join."}, "search": ["the learned potential PET-MAD, with D3's dispersion, relaxed 32 placings, and has a work of separation of 2.59 J/m² for this one", "NdZn ends, before relaxing and in one cell of its face, in NdZn, NdZn at 2.6 Å", "NbN ends, before relaxing and in one cell of its face, in N, Nb at 0.9 Å, N at 2.6 Å", "the potential has no spin, and was given La in place of Nd"], "other_endings": [], "bonding": "shortest distance across 2.02 Å (N–Zn, the film's atom first); contacts within 1.17 times their covalent radii and 0.7 Å of both atoms' shortest: N–Zn 5.3 per nm² at 2.02–2.13 Å, N–Nd 6.6 per nm² at 2.33–2.54 Å", "structure": {"cell_A": [[7.304, 5.165, 0.0], [-7.304, 5.165, 0.0], [0.0, 0.0, 38.4]], "symbols": "Nd Zn Nd Zn Nd Zn Nd Zn Nd Zn Nd Zn Nd Zn Nd Zn Nd Zn Nd Zn Nd Zn Nd Zn Nd Zn Nd Zn Nd Zn Nd Zn Nd Zn Nd Zn Nd Zn Nd Zn Nb N Nb N Nb N Nb N Nb N Nb N Nb N Nb N Nb N Nb N Nb N Nb N Nb N Nb N Nb N Nb N Nb N Nb N Nb N Nb N Nb N Nb N Nb N Nb N Nb N Nb N Nb N Nb N Nb N Nb N Nb N Nb N Nb N Nb N Nb N Nb N Nb N Nb N Nb N Nb N Nb N Nb N Nb N Nb N Nb N", "substrate_atoms": 40, "positions_from_the_learned_potential_A": [[-3.65, 5.15, 7.26], [-1.82, 7.73, 7.54], [3.65, 2.58, 10.1], [-1.82, 5.17, 9.8], [-3.65, 5.16, 12.68], [-1.83, 7.75, 12.68], [3.62, 2.59, 15.43], [-1.83, 5.17, 15.23], [-3.65, 5.19, 17.91], [-1.79, 7.76, 18.17], [0.0, 10.31, 7.26], [1.83, 2.57, 7.54], [-0.0, 2.58, 10.1], [-5.47, 5.17, 9.8], [0.0, 0.0, 12.68], [1.83, 2.58, 12.68], [-0.02, 2.57, 15.44], [-5.48, 5.15, 15.23], [0.0, 0.08, 17.98], [1.87, 2.61, 18.29], [0.0, 5.15, 7.26], [1.83, 7.73, 7.54], [-0.0, 7.75, 10.1], [1.83, 5.17, 9.8], [0.0, 5.16, 12.68], [1.83, 7.75, 12.68], [-0.02, 7.75, 15.46], [1.8, 5.17, 15.22], [-0.01, 5.09, 17.98], [1.78, 7.76, 18.17], [3.65, 5.15, 7.26], [-1.82, 2.57, 7.54], [3.65, 7.75, 10.1], [5.48, 5.17, 9.8], [3.65, 5.16, 12.68], [-1.83, 2.58, 12.68], [3.65, 7.73, 15.44], [5.48, 5.16, 15.21], [3.65, 5.16, 17.97], [-1.89, 2.58, 18.28], [2.42, 6.01, 31.14], [0.39, 5.72, 30.3], [1.2, 6.87, 28.61], [-0.83, 6.58, 27.75], [2.42, 6.01, 26.04], [0.39, 5.72, 25.19], [1.21, 6.87, 23.48], [-0.82, 6.59, 22.64], [-0.01, 7.73, 20.88], [0.38, 5.71, 20.21], [4.85, 4.29, 31.14], [2.82, 4.0, 30.3], [3.63, 5.15, 28.61], [1.6, 4.86, 27.75], [4.85, 4.29, 26.04], [2.83, 4.0, 25.19], [3.64, 5.15, 23.48], [1.61, 4.86, 22.63], [2.4, 6.01, 20.91], [2.83, 4.01, 20.1], [-0.02, 7.74, 31.14], [-2.05, 7.44, 30.3], [-1.24, 8.59, 28.61], [4.04, 3.14, 27.75], [-0.02, 7.73, 26.04], [-2.04, 7.44, 25.19], [-1.23, 8.59, 23.48], [4.04, 3.14, 22.63], [4.87, 4.28, 20.91], [-2.04, 7.43, 20.17], [0.8, 3.72, 31.14], [-1.23, 3.43, 30.3], [-0.42, 4.57, 28.61], [-2.45, 4.29, 27.75], [0.79, 3.71, 26.04], [-1.23, 3.43, 25.19], [-0.42, 4.57, 23.48], [-2.45, 4.28, 22.64], [-1.64, 5.44, 20.95], [-1.23, 3.45, 20.1], [-4.07, 7.16, 31.14], [1.2, 1.7, 30.3], [2.01, 2.85, 28.61], [-0.02, 2.57, 27.75], [-4.08, 7.16, 26.04], [1.2, 1.7, 25.19], [2.01, 2.85, 23.48], [-0.01, 2.57, 22.63], [0.81, 3.7, 20.91], [1.2, 1.67, 20.1], [-1.64, 5.44, 31.14], [-3.67, 5.15, 30.3], [-2.86, 6.3, 28.61], [-4.89, 6.01, 27.75], [-1.64, 5.43, 26.04], [-3.67, 5.15, 25.19], [-2.85, 6.29, 23.48], [-4.88, 6.02, 22.64], [-4.07, 7.16, 20.9], [-3.67, 5.15, 20.24], [-0.83, 1.42, 31.14], [4.45, 6.3, 30.3], [-2.05, 2.28, 28.61], [3.23, 7.16, 27.75], [-0.83, 1.42, 26.04], [4.45, 6.29, 25.19], [-2.04, 2.28, 23.48], [3.24, 7.15, 22.63], [-3.26, 3.13, 20.89], [4.45, 6.28, 20.1], [-5.7, 4.87, 31.14], [-0.42, 9.74, 30.3], [0.39, 0.56, 28.61], [5.66, 5.44, 27.75], [-5.7, 4.86, 26.04], [-0.42, 9.74, 25.19], [0.39, 0.56, 23.48], [5.66, 5.44, 22.63], [-0.83, 1.43, 20.91], [-0.41, 9.75, 20.21], [-3.26, 3.14, 31.14], [2.01, 8.02, 30.3], [-4.48, 4.0, 28.61], [0.79, 8.88, 27.75], [-3.26, 3.14, 26.04], [2.01, 8.02, 25.19], [-4.48, 4.0, 23.48], [0.79, 8.87, 22.64], [-5.68, 4.86, 20.95], [2.01, 8.03, 20.18]], "relaxed_positions_A": [[-3.65, 5.15, 7.26], [-1.82, 7.73, 7.54], [3.65, 2.58, 10.1], [-1.82, 5.17, 9.8], [-3.65, 5.16, 12.68], [-1.83, 7.75, 12.68], [3.61, 2.61, 15.37], [-1.81, 5.18, 15.11], [-3.65, 5.17, 17.74], [-1.84, 7.73, 18.07], [0.0, 10.31, 7.26], [1.83, 2.57, 7.54], [-0.0, 2.58, 10.1], [-5.47, 5.17, 9.8], [0.0, 0.0, 12.68], [1.83, 2.58, 12.68], [0.0, 2.59, 15.32], [-5.5, 5.16, 15.11], [-0.03, 0.01, 17.83], [1.84, 2.55, 18.11], [0.0, 5.15, 7.26], [1.83, 7.73, 7.54], [-0.0, 7.75, 10.1], [1.83, 5.17, 9.8], [0.0, 5.16, 12.68], [1.83, 7.75, 12.68], [-0.01, 7.75, 15.41], [1.83, 5.18, 15.1], [0.04, 5.16, 17.82], [1.84, 7.77, 18.07], [3.65, 5.15, 7.26], [-1.82, 2.57, 7.54], [3.65, 7.75, 10.1], [5.48, 5.17, 9.8], [3.65, 5.16, 12.68], [-1.83, 2.58, 12.68], [3.68, 7.73, 15.38], [5.48, 5.16, 15.1], [3.66, 5.17, 17.89], [-1.84, 2.63, 18.09], [2.42, 6.01, 30.97], [0.39, 5.72, 30.13], [1.2, 6.87, 28.44], [-0.83, 6.58, 27.58], [2.42, 6.01, 25.87], [0.39, 5.72, 25.02], [1.2, 6.87, 23.31], [-0.83, 6.58, 22.47], [-0.01, 7.73, 20.75], [0.37, 5.72, 20.08], [4.85, 4.29, 30.97], [2.82, 4.0, 30.13], [3.63, 5.15, 28.44], [1.61, 4.86, 27.58], [4.85, 4.29, 25.87], [2.83, 4.0, 25.02], [3.64, 5.15, 23.32], [1.61, 4.85, 22.46], [2.41, 6.02, 20.76], [2.84, 4.02, 20.01], [-0.02, 7.73, 30.97], [-2.05, 7.44, 30.13], [-1.23, 8.59, 28.44], [4.04, 3.14, 27.58], [-0.02, 7.73, 25.87], [-2.04, 7.44, 25.02], [-1.23, 8.59, 23.31], [4.04, 3.14, 22.46], [4.87, 4.28, 20.76], [-2.04, 7.43, 20.06], [0.8, 3.72, 30.97], [-1.23, 3.42, 30.13], [-0.42, 4.57, 28.44], [-2.45, 4.29, 27.58], [0.79, 3.71, 25.87], [-1.23, 3.42, 25.02], [-0.42, 4.57, 23.31], [-2.45, 4.28, 22.46], [-1.64, 5.44, 20.77], [-1.23, 3.45, 19.96], [-4.07, 7.16, 30.97], [1.2, 1.7, 30.13], [2.01, 2.85, 28.44], [-0.02, 2.57, 27.58], [-4.07, 7.16, 25.87], [1.2, 1.7, 25.02], [2.01, 2.85, 23.31], [-0.01, 2.56, 22.44], [0.81, 3.71, 20.74], [1.2, 1.68, 19.95], [-1.64, 5.44, 30.97], [-3.67, 5.15, 30.13], [-2.86, 6.29, 28.44], [-4.89, 6.01, 27.58], [-1.64, 5.43, 25.87], [-3.67, 5.15, 25.02], [-2.86, 6.29, 23.31], [-4.89, 6.02, 22.46], [-4.07, 7.16, 20.73], [-3.67, 5.15, 20.07], [-0.83, 1.42, 30.97], [4.45, 6.29, 30.13], [-2.05, 2.28, 28.44], [3.23, 7.16, 27.58], [-0.83, 1.42, 25.87], [4.45, 6.29, 25.02], [-2.04, 2.28, 23.31], [3.24, 7.16, 22.46], [-3.26, 3.13, 20.73], [4.43, 6.27, 20.02], [-5.7, 4.86, 30.97], [-0.42, 9.74, 30.13], [0.39, 0.56, 28.44], [5.66, 5.43, 27.58], [-5.7, 4.86, 25.87], [-0.42, 9.74, 25.02], [0.39, 0.56, 23.31], [5.67, 5.44, 22.46], [-0.84, 1.42, 20.74], [-0.4, 9.74, 20.08], [-3.26, 3.14, 30.97], [2.01, 8.02, 30.13], [-4.48, 4.0, 28.44], [0.79, 8.88, 27.58], [-3.26, 3.14, 25.87], [2.02, 8.02, 25.02], [-4.48, 4.0, 23.31], [0.8, 8.87, 22.47], [-5.69, 4.86, 20.77], [2.01, 8.02, 20.07]], "largest_force_eV_per_A": 0.02}, "run_times": ["structure search with the learned potential PET-MAD and D3 (130 atoms): 215 s on 16 vCPUs (AMD EPYC).", "r²SCAN+rVV10 relaxation of a slab in our DFT code, 3 runs (40 to 130 atoms): 44 to 270 s each on 16 vCPUs (AMD EPYC, Intel Xeon).", "r²SCAN+rVV10 single point of a slab in our DFT code, 3 runs (40 to 130 atoms): 53 to 337 s each on 16 vCPUs (AMD EPYC, Intel Xeon)."]}